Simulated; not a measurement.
{"formula": "KCaF3", "space_group": "Pnma", "property": "elastic stiffness", "method": {"name": "r²SCAN, from the stresses under strains of about 1% with the atoms relaxed, at 0 K", "program": "dft", "known_error": "In our tests of r²SCAN on semiconductors and insulators without moments, the bulk modulus was typically 6% from the measured one (167 crystals), and the shear modulus 4%, mostly too high (57)."}, "notes": ["The constants are the independent ones, in Voigt's notation, with x along a and y in the plane of a and b.", "The first three moduli are a polycrystal's, as Hill's means of Reuss's and Voigt's bounds, and they give the sound speeds and the Debye temperature. The hydrostatic bulk modulus is a single crystal's, in the limit of zero pressure. The minimum conductivity is Cahill's estimate of what vibrations alone would carry in the same solid fully disordered, at high temperature, and isn't the crystal's.", "An elastically stable crystal can still have unstable vibrations.", "The remaining notes are on the crystal's structure and ground state.", "The gap of a halide in r²SCAN is typically 25 to 35% too narrow, by our tests."], "caution": "The crystal's structure or ground state is in some doubt; see the notes after the results.", "structure": {"cell": {"a": 6.227, "b": 8.693, "c": 6.114}, "sites": [["K", "4c", 0.0423, 0.25, 0.489], ["Ca", "4a", 0, 0, 0], ["F", "4c", 0.4718, 0.25, 0.5835], ["F", "8d", 0.2098, 0.5445, 0.7083]], "relaxed_in": "r²SCAN", "starting_structure": "a calculated one from the Materials Project"}, "values": {"bulk_modulus_GPa": 52.8, "shear_modulus_GPa": 24.2, "young_modulus_GPa": 62.9, "poisson_ratio": 0.3, "elastically_stable": true, "elastic_constants_GPa": {"C11": 87.1, "C12": 29.6, "C13": 46.0, "C22": 93.4, "C23": 33.3, "C33": 77.5, "C44": 19.8, "C55": 31.6, "C66": 23.1}, "density_g_per_cm3": 2.73, "hydrostatic_bulk_modulus_GPa": 52.8, "bulk_modulus_bounds_GPa": [52.8, 52.9], "shear_modulus_bounds_GPa": [23.5, 24.8], "universal_anisotropy_index": 0.3, "bulk_over_shear_modulus": 2.19, "young_moduli_along_x_y_z_GPa": [58.6, 77.5, 49.5], "linear_compressibilities_along_x_y_z_per_TPa": [5.73, 6.5, 6.71], "longitudinal_sound_speed_km_per_s": 5.58, "transverse_sound_speed_km_per_s": 2.97, "mean_sound_speed_km_per_s": 3.32, "debye_temperature_K": 388, "minimum_lattice_thermal_conductivity_W_per_m_K": 0.99}, "measured": ["Measured on KCaF3 (Pnma): density 2.67 g/cm³ (single crystal, laser host, lightly Yb-doped)."], "ground_state": {"method": "r²SCAN", "program": "dft", "energy_above_hull_meV_per_atom": 1, "magnetic_order": "none"}, "notes_on_the_results": {"notes": ["The remaining notes are on the crystal's structure and ground state.", "The crystal's relaxation began in space group P2_1/m with 20 atoms in the primitive cell, and ended within 0.03 Å of the higher symmetry of space group Pnma.", "Learned potentials relaxed some other structures of this formula and put them higher, and DFT didn't calculate them, so one may still be lower."]}, "run_times": {"this_property": ["r²SCAN relaxation in a fixed cell for the elastic constants, 9 runs (20 atoms, 60 k-points): from 10 s (1 step) to 23 s (3 steps) on 16 vCPUs (AMD EPYC), summing to 2.4 min."]}}